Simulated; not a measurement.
{"formula": "Ta5Si3", "space_group": "I4/mcm", "property": "lattice thermal conductivity", "of": {"temperature_K": 300}, "method": {"name": "the phonons' Boltzmann equation with three-phonon, four-phonon and isotope scattering but none by electrons, and wave-like tunnelling between branches, on forces from r²SCAN", "program": "The DFT code, phono3py 4.13 and FourPhonon 1.3, with our own scripts for the force constants", "known_error": "In our test on six metals, against the lattice's part in published calculations that have the electrons' scattering, three came within 15% and three were about 2 to 4 times too high, and four carbides and nitrides that we checked for their high values were 4 to 9 times too high."}, "notes": ["The conductivity is a mean over directions, for the perfect lattice as it is at 0 K, whether or not that survives to this temperature.", "The force constants were fitted to the forces in 68 randomly displaced supercells, without the long-range forces of Born charges, which need a gap.", "In r²SCAN the crystal has no gap, or one of under 0.1 eV. Heat that electrons carry, which is most of a good metal's, is left out, and so is their scattering of phonons. In our test, InAs, InSb and black phosphorus, whose calculated gaps are under 0.1 eV, came within 13% of their measured conductivities. Cu, TiC and θ-TaN came within 15% of the lattice's part in published calculations that have that scattering, but W was 4 times as high. Al was about 2 to 3.5 times as high as published even without it. TiN, HfN, TaC and NbC, which were checked for their high values, were 4 to 9 times as high as published lattice parts.", "The strongest bonds set the cubic forces' share, which says little of a loosely held atom.", "The carriers' medians are weighted by the heat that each mode carries, and that of the free path needn't be the product of the other two. These medians follow whichever modes still carry the heat, so more scattering can raise them.", "Branches are counted from the lowest at each wavevector.", "The phonons' mesh has 450 wavevectors, and a listed mode's share of the heat is that of all its equivalent wavevectors together. The modes nearest Γ also stand for the longer waves that the mesh misses, so their shares, and those of the lowest frequencies, depend on the mesh.", "Tunnelling between branches is in the conductivity, and is left out of the shares of the heat and of the medians.", "The grains' walls are taken to scatter every phonon. The values by axis within one grain have the bulk crystal's tunnelling.", "An element's sites are numbered in the order in which the structure lists them.", "The heat capacity and the diffusivity too are the vibrations' alone.", "The supercells' electrons are smeared by 0.2 eV, which weakens any anomaly that comes from the Fermi surface.", "Wavevectors q are in the reciprocal axes of the conventional cell.", "The values leave out spin–orbit coupling.", "The remaining notes are on the crystal's structure and ground state.", "A real form can lie above another if it is made at high pressure or temperature. DFT can also misrank two forms, as r²SCAN puts rutile above anatase, and hcp Co above bcc."], "caution": "Some of these results are doubtful; see the notes after them.", "structure": {"cell": {"a": 9.957, "c": 5.094}, "sites": [["Ta", "4b", 0, 0.5, 0.25], ["Ta", "16k", 0.0751, 0.2198, 0], ["Si", "4a", 0, 0, 0.25], ["Si", "8h", 0.1653, 0.6653, 0]], "relaxed_in": "r²SCAN", "starting_structure": "a measured one from the Crystallography Open Database"}, "values": {"conductivity_W_per_m_K": 12, "conductivity_by_axis_W_per_m_K": {"a": 12, "b": 12, "c": 11}, "isotopically_pure_conductivity_W_per_m_K": 12, "conductivity_in_100_nm_grains_W_per_m_K": 6.4, "conductivity_by_axis_within_one_100_nm_grain_W_per_m_K": {"a": 6.0, "b": 6.0, "c": 7.1}, "frequency_below_which_heat_is_carried_in_100_nm_grains_cm-1": {"50%": 82, "90%": 184}, "percent_of_heat_by_the_lowest_three_branches_in_100_nm_grains": 52, "lattice_thermal_diffusivity_mm2_per_s": 5.1, "isochoric_heat_capacity_MJ_per_m3_K": 2.36, "heat_carriers": {"median_free_path_nm": 90, "median_speed_km_per_s": 2.9, "median_lifetime_ps": 28, "percent_of_heat_capacity_that_carries_half_the_heat": 1.0}, "frequency_below_which_heat_is_carried_cm-1": {"50%": 70, "90%": 150}, "percent_of_heat_by_frequency_cm-1": {"0 to 40": 19, "40 to 60": 19, "60 to 80": 23, "80 to 100": 15, "100 to 120": 6, "120 to 140": 5, "140 to 160": 5, "160 to 180": 1, "180 to 200": 2, "over 200": 4}, "percent_of_heat_by_branch": {"1": 16, "2": 23, "3": 26, "4": 10, "5": 1, "6": 3, "7 to 48": 22}, "modes_that_carry_the_most_heat": [{"branch": 3, "at": "q = (1/5, 0, 0)", "equivalent_wavevectors": 4, "frequency_cm-1": 38, "speed_km_per_s": 5.6, "lifetime_ps": 81, "percent_of_heat": 5.5}, {"branch": 4, "at": "q = (2/5, 1/5, 0)", "equivalent_wavevectors": 8, "frequency_cm-1": 82, "speed_km_per_s": 4.8, "lifetime_ps": 62, "percent_of_heat": 4.4}, {"branch": 3, "at": "q = (1/5, 0, 1/9)", "equivalent_wavevectors": 8, "frequency_cm-1": 50, "speed_km_per_s": 4.8, "lifetime_ps": 45, "percent_of_heat": 4.2}, {"branch": 3, "at": "q = (1/5, 1/5, 0)", "equivalent_wavevectors": 4, "frequency_cm-1": 54, "speed_km_per_s": 5.4, "lifetime_ps": 59, "percent_of_heat": 3.3}, {"branch": 3, "at": "q = (1/5, 1/5, 1/9)", "equivalent_wavevectors": 8, "frequency_cm-1": 62, "speed_km_per_s": 4.8, "lifetime_ps": 40, "percent_of_heat": 3.3}, {"branch": 4, "at": "q = (2/5, 1/5, 1/9)", "equivalent_wavevectors": 16, "frequency_cm-1": 87, "speed_km_per_s": 4.1, "lifetime_ps": 27, "percent_of_heat": 2.7}, {"branch": 3, "at": "q = (2/5, 0, 0)", "equivalent_wavevectors": 4, "frequency_cm-1": 74, "speed_km_per_s": 5.1, "lifetime_ps": 66, "percent_of_heat": 2.6}, {"branch": 2, "at": "q = (1/5, 0, 0)", "equivalent_wavevectors": 4, "frequency_cm-1": 23, "speed_km_per_s": 3.4, "lifetime_ps": 100, "percent_of_heat": 2.5}], "heat_capacity_weighted_anharmonic_linewidth_percent_of_frequency": 0.7, "cubic_forces_at_classical_thermal_displacements_percent_of_harmonic": 11, "four_phonon_percent_of_heat_carrying_phonons_scattering": 4, "tunnelling_percent_of_conductivity": 1}, "measured": ["Measured: thermal conductivity 9.96 W/(m K) (293 K).", "Measured: thermal conductivity 9.965 W/(m K) (293 K)."], "ground_state": {"method": "r²SCAN", "program": "dft", "energy_above_hull_meV_per_atom": 53, "magnetic_order": "none"}, "notes_on_the_results": {"notes": ["Its phonons live so long that scattering by electrons, which is left out, may well dominate. So the conductivity may be several times too high, and fall too fast with temperature.", "The conductivity would be 6% higher without four-phonon scattering, and 1% lower in the relaxation-time approximation.", "Our own correction for the longest sound waves, which phono3py's mesh samples poorly, gives 12% of the conductivity.", "By the fitted force constants, the lowest optical mode at Γ is 90 cm⁻¹, moving the atoms mostly along c, with 95% of its kinetic energy on Ta (87% on Ta2); and the lowest mode of the waves that double the cell, at q = (1/2, 1/2, 0), is 57 cm⁻¹, moving the atoms mostly along c, with 94% of its kinetic energy on Ta (93% on Ta2).", "A separate calculation of its harmonic spectrum, by frozen waves, found no imaginary mode at its own wavevectors.", "The remaining notes are on the crystal's structure and ground state.", "The crystal lies 53 meV per atom above another structure of this formula, a measured one (COD 1528331) in space group I4/mcm too but with its atoms arranged differently.", "Spin–orbit coupling takes the ground state's density of states at the Fermi level from 0.42 to 0.33 per eV per atom."]}, "run_times": {"this_property": ["Drawing of randomly displaced supercells: 2 s on 4 vCPUs (AMD EPYC).", "r²SCAN single point, 72 runs: from 19 s (48 atoms, 30 k-points) to 99 s (80 atoms, 36 k-points) on 16 vCPUs (AMD EPYC), summing to 60 min.", "phono3py and FourPhonon, phonon Boltzmann transport with three-phonon scattering and randomly sampled four-phonon processes, after a fit of force constants to given forces (16 atoms, 450 three-phonon q-points): 2.4 min on 16 vCPUs (AMD EPYC).", "Together these used 17 vCPU-hours."]}}